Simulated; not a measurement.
{"formula": "Fr3Rb5H8", "space_group": "R-3m", "property": "refractive index and optical absorption", "method": {"name": "r²SCAN+rVV10 by independent particles, moved to HSE06's gap, without excitons, local fields, phonons or spin–orbit coupling", "program": "dft", "known_error": "In our tests on 54 crystals with direct gaps over 1.2 eV, it missed the refractive index measured below the gap by 3% on average, while Abbe numbers were about a quarter too high, and absorption near the edge was often only half the measured."}, "notes": ["The onsets share the error of HSE06's gap. In our tests on 150 semiconductors to which it gave 1 to 4 eV, HSE06 missed the measured gap by 0.3 eV on average, and was up to about 1 eV too narrow in ionic ones.", "The remaining notes are on the crystal's structure and ground state.", "Nearly all the compounds of Fr from which the hull is built are copies of like elements' compounds, so a missing competing phase is likelier than usual.", "The gap in r²SCAN+rVV10 is typically 20 to 30% too narrow, by our tests."], "structure": {"cell": {"a": 8.661, "c": 21.304}, "sites": [["Fr", "9d", 0.5, 0, 0.5], ["Rb", "3a", 0, 0, 0], ["Rb", "3b", 0, 0, 0.5], ["Rb", "9e", 0.5, 0, 0], ["H", "6c", 0, 0, 0.2573], ["H", "18h", 0.1619, 0.8381, 0.5882]], "relaxed_in": "r²SCAN+rVV10", "starting_structure": "a guess, made by putting other elements into another crystal's structure, with its cell estimated from like compounds, by learned potentials and a fit to DFT's volumes"}, "values": {"refractive_index_at_long_wavelengths": 1.7, "electronic_permittivity": 2.88, "refractive_index_at_589_nm": 1.76, "birefringence_at_long_wavelengths": 0.002, "birefringence_at_589_nm": 0.003, "abbe_number": 14, "onset_of_direct_absorption_at_1_per_μm_eV": 3.23, "onset_above_band_gap_eV": 0.25, "onset_of_direct_absorption_at_10_per_μm_eV": 3.81, "direct_absorption_at_589_nm_per_μm": 0, "efficiency_of_an_ideal_solar_cell_0.5_μm_thick_by_direct_absorption_percent": 2.4}, "ground_state": {"method": "r²SCAN+rVV10", "program": "dft", "energy_above_hull_meV_per_atom": 11, "magnetic_order": "none"}, "notes_on_the_results": {"notes": ["Every transition is moved up by 0.66 eV, which makes the least direct gap 2.98 eV, as in HSE06. That is also its band gap.", "The transition across r²SCAN+rVV10's least direct gap, at Γ, is forbidden or nearly so: its Kane energy 2|p|²/m is under 0.01 eV. The first transition at that point whose mean Kane energy is 1 eV or more lies 0.21 eV higher.", "The polarisations' onsets lie close together: their spread, from where one reaches 1 per μm to where all do, is 0.01 eV.", "Up to 10 eV, the mean ε₂, smoothed by 0.1 eV, has peaks of 2.0 at 4.9 eV, 2.8 at 6.6 eV and 3.3 at 7.8 eV.", "Sunlight (AM1.5G) offers 2.0 mA/cm² above the band gap of 2.98 eV, of which a film 500 nm thick on a mirror, with no reflection at its front, absorbs 1.0. With only the radiative loss of a perfect absorber with that gap, a film's efficiency would be 2.4%."]}, "run_times": {"this_property": ["HSE06 single point with band energies (16 atoms, 3×3×3 k-mesh, bands at 2 k-points): 26 s on 32 vCPUs (Intel Xeon).", "r²SCAN+rVV10 single point with independent-particle optics, 2 runs (16 atoms, 50 k-points): 67 s (1 k-point for the optics, 30 empty bands) and 9.5 min (82 empty bands, k·p interpolation between the k-points) on 4 vCPUs (Intel Xeon).", "Together these used 56 vCPU-minutes."]}}